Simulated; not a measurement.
{"formula": "HfCoRh2", "space_group": "P4/mmm", "property": "magnetocrystalline anisotropy and orbital moments", "method": {"name": "r²SCAN with spin–orbit coupling, in the projected form, by second variation, summed by tetrahedra", "program": "dft", "known_error": "On 20 ferromagnetic metals in our tests, given their measured structures and orders, it had the measured easy direction for 16 and the anisotropy constant within a factor of two for 10, but another order can reverse its sign. r²SCAN has no unique form for spins that can tilt. On 60 random magnets with small cells, in the DFT code but with smearing, older PAW data and coarser k-meshes, the spin–orbit part in its multicollinear form, which we trust less, differed from the projected form's by a median of 21%, and had the other sign for 6. In the projected form, second variation came within 10% of self-consistent runs for 56 of the 58 of those that had both."}, "notes": ["With so heavy an element, second variation can be a third off a self-consistent result.", "The anisotropy is for 0 K, and includes the dipolar energy. We haven't tested the orbital moments against measurements.", "The remaining notes are on the crystal's structure and ground state.", "r²SCAN puts the magnetic metals Cr, Fe and Co too low in energy beside many of their compounds, so one that has been made can seem unstable, most of all where that element is among its competing phases.", "r²SCAN can give a metal moments that are too large, or that the real one lacks, and can choose the wrong order."], "caution": "Some of these results are doubtful; see the notes after them.", "values": {"anisotropy_constant_MJ_per_m3": 0.18, "anisotropy_energy_meV_per_magnetic_atom": 0.066, "easy_axis": "c", "direction_is_clear_of_the_k_point_error": false, "spin_magnetisation_T": 0.48, "orbital_moments_μB": {"spins along c": {"Hf": -0.011, "Co": 0.078, "Rh": 0.019}, "spins along a": {"Hf": -0.009, "Co": 0.081, "Rh": 0.025}}}, "structure": {"cell": {"a": 4.03, "c": 3.623}, "sites": [["Hf", "1a", 0, 0, 0], ["Co", "1c", 0.5, 0.5, 0], ["Rh", "2e", 0, 0.5, 0.5]], "relaxed_in": "r²SCAN", "starting_structure": "a calculated one from the Alexandria database"}, "ground_state": {"method": "r²SCAN", "program": "dft", "energy_above_hull_meV_per_atom": 47, "magnetic_order": "ferromagnetic"}, "notes_on_the_results": {"notes": ["Spin–orbit coupling is added to the collinear state by second variation. In r²SCAN the spin moments within atomic spheres are Hf −0.10, Co 2.09, Rh 0.31 μB. The magnetic atoms are taken to be those of Co.", "The easy axis comes out as c. Spins at right angles to it, along a, cost 0.066 meV per magnetic atom more, so K = 0.179 MJ/m³, to within about 0.096 from the k-points and how they are summed. K is too near its error, so which direction is easier isn't settled.", "In meV per magnetic atom, the energy along a less that along c is made of +0.044 from spin–orbit coupling in second variation with smearing, +0.009 from removing the smearing and +0.012 from the dipolar fields between the atoms (without a sample's shape). Half the change in each element's spin–orbit energy is Hf −0.070, Co +0.061, Rh +0.046. That splits what two elements cause together equally between them, and would add up to the first part if second order were exact.", "Orbital moments are means over a site's atoms, projected on orthogonalised (Löwdin) atomic orbitals, in second variation, and positive where parallel to the atom's spin.", "The anisotropy field 2|K|/M would be 0.94 T and the hardness 0.99, but no field, magnetic hardness or energy product is given as a value, since K's sign isn't settled.", "The dipolar part is summed over the spin density of the run without spin–orbit coupling. It leaves out each atom's field on itself, taking an atom to be all the points that lie nearest to it. With touching spheres as the atoms, it would be +0.013 meV per magnetic atom, in place of +0.012.", "In its projected form, r²SCAN sees the spin density only along the direction that is being tested, so a tilt of the spins away from that direction has no exchange field.", "The finest k-mesh has 18,522 points. The directions' energies are summed on it by tetrahedra, which have no smearing but converge more slowly with the k-mesh. The density, the spin and orbital moments and the elements' shares have a Gaussian smearing of 0.1 eV. The PAW data and the cutoff, of 561 eV, are the defaults of the DFT code."]}, "run_times": {"this_property": ["r²SCAN single point (4 atoms, 686 k-points, spin-polarised): 14 s on 4 vCPUs (Intel Xeon).", "NumPy and SciPy, dipolar sum over the spin density: 2 s on 4 vCPUs (Intel Xeon).", "r²SCAN single point with force-theorem magnetic anisotropy, continued from the converged state, 2 runs (4 atoms, 686 k-points, spin-polarised): 96 s (5,488-point k-mesh for the non-self-consistent bands) and 3.1 min (18,522-point k-mesh for the non-self-consistent bands) on 4 vCPUs (Intel Xeon).", "Together these used 20 vCPU-minutes."]}}